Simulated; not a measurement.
{"formula": "OsP2", "space_group": "Pnnm", "property": "elastic stiffness", "method": {"name": "r²SCAN, from the stresses under strains of about 1% with the atoms relaxed, at 0 K", "program": "dft", "known_error": "In our tests of r²SCAN on semiconductors and insulators without moments, the bulk modulus was typically 6% from the measured one (167 crystals), and the shear modulus 4%, mostly too high (57)."}, "notes": ["The constants are the independent ones, in Voigt's notation, with x along a and y in the plane of a and b.", "The first three moduli are a polycrystal's, as Hill's means of Reuss's and Voigt's bounds, and they give the sound speeds and the Debye temperature. The hydrostatic bulk modulus is a single crystal's, in the limit of zero pressure. The minimum conductivity is Cahill's estimate of what vibrations alone would carry in the same solid fully disordered, at high temperature, and isn't the crystal's.", "An elastically stable crystal can still have unstable vibrations.", "The values leave out spin–orbit coupling."], "values": {"bulk_modulus_GPa": 223, "shear_modulus_GPa": 172, "young_modulus_GPa": 410, "poisson_ratio": 0.19, "elastically_stable": true, "elastic_constants_GPa": {"C11": 451, "C12": 134, "C13": 143, "C22": 575, "C23": 50.8, "C33": 364, "C44": 120, "C55": 218, "C66": 199}, "density_g_per_cm3": 9.44, "hydrostatic_bulk_modulus_GPa": 219, "bulk_modulus_bounds_GPa": [219, 227], "shear_modulus_bounds_GPa": [165, 178], "universal_anisotropy_index": 0.44, "bulk_over_shear_modulus": 1.3, "young_moduli_along_x_y_z_GPa": [372, 536, 318], "linear_compressibilities_along_x_y_z_per_TPa": [1.17, 1.28, 2.11], "longitudinal_sound_speed_km_per_s": 6.92, "transverse_sound_speed_km_per_s": 4.26, "mean_sound_speed_km_per_s": 4.7, "debye_temperature_K": 571, "minimum_lattice_thermal_conductivity_W_per_m_K": 1.4}, "measured": ["Measured: density 9.531 g/cm³ (loellingite, 298 K)."], "structure": {"cell": {"a": 5.101, "b": 5.909, "c": 2.943}, "sites": [["Os", "2a", 0, 0, 0], ["P", "4g", 0.1633, 0.3729, 0]], "relaxed_in": "r²SCAN", "starting_structure": "a measured one from the Crystallography Open Database"}, "ground_state": {"method": "r²SCAN", "program": "dft", "energy_above_hull_meV_per_atom": 0, "magnetic_order": "none"}, "notes_on_the_results": {"notes": ["The remaining notes are on the crystal's structure and ground state.", "At its size, the gap in r²SCAN is typically 20 to 40% too narrow, by our tests, and can be under half the real one."]}, "run_times": {"this_property": ["r²SCAN relaxation in a fixed cell for the elastic constants, 6 runs (6 atoms, 588 k-points): from 8 s to 16 s (both of those: 4 steps) on 16 vCPUs (AMD EPYC), summing to 64 s."]}}